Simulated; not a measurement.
{"series": "Scattering at CoAl(110), under a thin layer or a sheet", "what_changes": "the layer", "about": "These values are gathered from the members' own records, and the series may have further members that aren't given here. A pair of members is compared in the methods that have both. The methods disagree on it if two put it in opposite orders, each by more than any stated margin, and it's otherwise too close to tell if one is within that margin. Signs are counted likewise. A percentage is null where the mean size is within the margin. Agreement between methods doesn't show that they're right.", "quantities": [{"quantity": "drift_lost", "methods_and_checks": ["Plane-wave PAW DFT in the DFT code gave the probabilities with which the face reflects each Bloch state at the Fermi level of a half-infinite crystal into each other one. Boltzmann's equation then gave what that costs a current along the face, with the crystal's own band velocities and one mean free path for all states. Nothing is fitted. Structures were relaxed in r²SCAN (with rVV10 under a sheet), in cells about 1 nm wide, but for steps and ordered layers. A learned potential first relaxed any defects and roughness, and annealed or melted any cover that was laid at random, which may have ordered. All methods share those structures. Faces and their endings were chosen by their geometry, and not by their energies. drift_lost is 0 for a face that keeps every electron's velocity along it, and 1 for a diffuse one, and it passes 1 where electrons are turned back. One minus it is the specularity that gives a thick film the same resistivity under Fuchs' boundary condition on this crystal's own Fermi surface. That isn't the one that the free-electron formula would fit, nor the share that keeps its wavevector. The added resistivity times the thickness is for one such face on a film that is much thicker than the mean free path, and doesn't depend on that path. Both are means over the current's directions in the face, unless one is named. A point defect's cross-section is the rise in drift_lost over the flat bare face's, times the area for each defect. The atoms are frozen. Left out are roughness on scales beyond the cell, any conduction by surface states or by a covering layer itself, collisions while an electron lingers at the face, and a thin film's own quantised bands. This method missed its lab check. The main method differed from 14 measured rises in resistivity of thin single-crystal films, of 6 elemental metals, by a factor of 1.8 on average (all too low), with a guessed roughness or cover and the other face diffuse. In the one magnet it was over fourfold too low. It differed from 12 measured effects of covering or roughening a face by a factor of 2.0 on average, and on differences between one metal's covers did hardly better than predicting none. Nearly all of those measurements are from one laboratory. No compound has a firm check. Earlier calculations of scattering at faces missed too. For adsorbates in eight small cells, a cutoff of 570 eV, a thicker slab and a denser self-consistent mesh each moved drift_lost by at most 1.5%, four times the summed k-points by at most 3% (but one bare face's by 7%), and a deeper and finer relaxation by at most 6%. Cells 1.5 times as wide moved it by at most 3% for four rough faces and by +13% for an oxidised one, and raised four lone adsorbates' cross-sections by 0 to 23%. A smearing of 0.2 eV can itself change a face's reflections. Quantum wave packets, in tight-binding models fitted to DFT, were run on wide unrelaxed films 4 to 10 nm thick, with a lifetime of 15 fs. Their rise over the bulk's resistivity was the following multiple of this model's for the same finite film: 1.07 to 1.4 for rough Cu(111) and Cu(100), 1.4 to 1.6 for rough Rh(111), 1.6 to 2.4 for rough Mo(100), 0.8 to 0.9 for flat Cu(111), 1.2 to 1.3 for flat Rh(111), and 1.6 to 1.9 for flat Mo(100). On flat Cu(100) they gave a rise of 2 to 4%, where this model gives under 0.5%."]}]}